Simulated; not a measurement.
{"material": "amorphous SiO₂/largely crystalline HfO₂ with an oxide layer of 75% Ti and 25% Ta", "family": "dipole layers between amorphous silica and largely crystalline hafnia", "design": {"dopant": "Ti", "codopant": "Ta", "share": 25}, "added_cations_1e14_per_cm2": {"Ta": 1.81, "Ti": 5.44}, "method": "Learned potentials made this structure. NEP89 quenched the two films, and PET-MAD relaxed them, and then, with every mass set to 25 u, melted the middle of the stack at 5000 K, held it at 3200 K for 4.5 ps, cooled it to 1400 K in 9 ps and then to 100 K, and relaxed it. r²SCAN at 500 eV (PAW, Γ point, dipole correction) then relaxed it for up to 12 steps, towards 0.12 eV/Å. Atoms tagged 0 stayed where the potentials put them, and those tagged 2 moved as one body. The undoped stacks' and crystalline oxides' values were calculated beforehand in the DFT code, with the same PAW files. A threshold shift is the vacuum step of a blank, which is the same stack with a layer of HfO₂, less this stack's.", "check_against_measurements": "This method missed its check: for six elements, differences between mean shifts were 0.32 V off, where 0.25 was allowed and predicting no change gives 0.44. That supports a large change's direction, and not its size. The other quantities are unchecked. Measured with Ti alone, in other stacks: about +0.25 V for 1 nm of its oxide (Maeng et al., Applied Physics Letters 96, 082905, 2010).", "limits": "There is no silicon channel, gate metal or fixed charge, and the layer was put at the interface by hand. The potentials have no explicit long-range electrostatics. PET-MAD's energies favour large dipoles more than r²SCAN's do, so it probably exaggerates differences between layers. The slab's free faces can set its gap. The melt's height is fixed by an assumed volume for each oxide, which the added thickness mostly repeats.", "note": "This is one small glass. Its step scatters from glass to glass by 0.6 to 1.2 V, depending on the layer, so only the mean of many is a prediction. A state's shares are as the DFT code divides it among the atoms, and another division would give other shares.", "zero_of_the_shifts": "The blank only adds HfO₂ to HfO₂, which should shift nothing, yet its vacuum step lies 0.26 ± 0.05 V from that of the stack with no layer, for an unknown cause. So the zero of these shifts is unsure by about that much, and those from the blank were mostly more negative than the measured ones.", "threshold_shift_of_all_cells_V": {"mean": -0.002, "standard_error": 0.066, "cells": 128, "mean_from_the_stack_with_no_layer": 0.263}, "r2SCAN": {"vacuum_step_hafnia_less_silica_eV": -1.541, "slab_gap_eV": 3.395, "highest_filled_state_shares": {"O": 0.96, "Si": 0.0, "Hf": 0.04, "Ta": 0.0, "Ti": 0.0}, "lowest_empty_state_shares": {"O": 0.2, "Si": 0.01, "Hf": 0.01, "Ta": 0.06, "Ti": 0.72}, "threshold_shift_V": -0.365, "largest_force_left_eV_per_angstrom": 1.026, "dopants": {"Ta": {"effective_coordination_number": 4.5, "oxygen_bond_angstrom": 1.921, "share_of_its_oxygens_on_Si": 0.33, "share_of_its_oxygens_on_Hf": 0.44}, "Ti": {"effective_coordination_number": 4.22, "oxygen_bond_angstrom": 1.863, "share_of_its_oxygens_on_Si": 0.38, "share_of_its_oxygens_on_Hf": 0.58}}, "Si_O_Si_bridges": 41, "oxygens_on_one_Si": 14, "O_O_bonds": 0}, "structure_from_the_learned_potentials": {"cell_angstrom": [10.5, 10.5, 29.0], "elements": "O O O O O Si O Si O O O O Si O Si O Si O Si O O O O Si O Si Si Si O Si O O O Si O Si Si O Si Si O O Si O O Si O Si O O O O O O O Si Si O O O O Si O O O O O O Si O O Si O Hf O O O O Hf Hf O O Hf O O Hf O O Hf O Hf O O O O O Hf O Hf O O O O O O O Hf O O O Hf Hf Hf O O Hf O Hf Hf O O O Hf Hf Hf O O O O O O Hf Hf Hf O O Hf O O O O O O Hf Ta O O O O Ti O O O O O Ti Ti O O Ti O O O Ti O O Ti Ta O", "tags": "0001011101010110011000000001011011100000001011011100110001011111101111011222212112112211212122221211222212212112211212122211112221121112111112121111111111111111111111111", "positions_angstrom": [[1.98, 3.914, 7.882], [7.871, 2.614, 8.0], [5.545, 5.747, 6.504], [7.205, 8.762, 10.337], [4.013, 0.08, 5.924], [2.563, 2.296, 11.179], [3.324, 5.271, 10.314], [1.863, 5.178, 11.065], [9.98, 6.447, 5.123], [5.556, 2.6, 14.098], [4.756, 4.007, 8.272], [7.292, 4.133, 12.753], [0.583, 4.335, 8.612], [6.675, 8.174, 12.953], [3.901, 8.801, 11.318], [0.914, 9.46, 8.862], [7.845, 2.907, 6.385], [3.695, 4.547, 15.992], [2.048, 10.468, 9.453], [8.814, 4.104, 5.864], [8.344, 1.584, 5.55], [6.611, 7.559, 8.182], [1.002, 4.284, 5.469], [5.262, 9.753, 6.54], [1.362, 9.98, 6.348], [8.335, 0.04, 6.072], [10.143, 5.045, 5.963], [9.055, 1.353, 11.985], [5.351, 8.254, 5.917], [7.08, 4.622, 11.215], [9.786, 0.032, 12.577], [2.798, 0.661, 8.176], [1.739, 3.63, 11.56], [7.487, 7.706, 11.602], [3.412, 2.038, 12.557], [9.176, 7.733, 5.761], [5.084, 4.227, 6.702], [10.095, 8.07, 7.058], [2.203, 3.553, 6.294], [0.196, 9.522, 7.413], [6.27, 3.27, 6.134], [4.989, 9.603, 8.127], [7.095, 2.794, 13.67], [9.394, 0.018, 7.327], [8.751, 1.435, 10.374], [4.34, 4.077, 9.814], [2.123, 1.965, 5.989], [0.155, 3.246, 13.658], [7.652, 1.542, 12.804], [5.653, 4.081, 10.731], [6.756, 10.362, 6.412], [8.835, 9.25, 5.143], [3.286, 7.842, 12.425], [4.864, 8.014, 10.281], [10.26, 2.956, 8.785], [2.582, 0.539, 6.577], [6.294, 7.138, 6.634], [2.839, 9.418, 10.319], [7.734, 7.048, 5.953], [8.845, 6.929, 14.716], [8.22, 4.005, 10.226], [7.771, 3.927, 16.274], [9.067, 7.39, 12.049], [10.392, 1.99, 14.731], [1.638, 1.129, 10.542], [10.331, 5.324, 7.565], [10.039, 2.609, 12.3], [0.747, 5.273, 9.903], [8.749, 2.724, 9.366], [1.732, 3.325, 14.172], [3.7, 4.014, 5.886], [5.932, 8.591, 9.22], [2.964, 1.02, 17.968], [1.78, 7.275, 22.35], [5.278, 0.592, 23.877], [0.03, 0.906, 22.051], [5.277, 3.399, 23.815], [8.985, 4.923, 16.544], [8.781, 2.025, 22.345], [2.042, 9.675, 17.507], [8.887, 10.174, 20.369], [1.778, 0.592, 23.872], [10.28, 0.943, 19.674], [0.466, 8.366, 13.933], [5.282, 8.652, 23.824], [5.281, 7.276, 22.354], [0.312, 5.802, 18.171], [0.815, 9.697, 19.077], [3.531, 9.941, 23.449], [1.299, 3.443, 16.83], [0.032, 9.943, 23.447], [7.245, 3.438, 17.768], [3.53, 0.907, 22.057], [8.781, 5.84, 23.875], [5.276, 5.839, 23.877], [7.034, 8.684, 21.872], [8.19, 6.753, 16.58], [0.03, 6.159, 22.055], [0.28, 7.513, 19.058], [5.075, 7.38, 20.061], [1.779, 5.839, 23.87], [3.53, 6.159, 22.055], [1.776, 3.399, 23.81], [7.03, 6.16, 22.062], [4.147, 9.414, 17.365], [3.524, 3.429, 21.86], [0.028, 4.688, 23.44], [5.387, 4.582, 19.541], [0.03, 8.679, 21.869], [8.697, 2.262, 20.158], [4.709, 0.841, 16.654], [3.526, 4.689, 23.441], [5.279, 2.025, 22.348], [8.865, 7.442, 20.152], [3.904, 6.362, 17.876], [7.031, 9.942, 23.453], [4.768, 2.671, 17.63], [1.779, 2.024, 22.341], [5.218, 4.683, 17.358], [1.783, 8.65, 23.819], [8.779, 3.401, 23.814], [0.025, 3.43, 21.856], [3.796, 3.542, 14.228], [3.411, 2.466, 19.309], [1.885, 5.497, 16.95], [6.819, 9.283, 18.618], [7.028, 3.433, 21.862], [7.03, 0.91, 22.064], [8.782, 8.651, 23.827], [1.652, 7.749, 17.447], [1.996, 10.459, 13.581], [7.028, 4.69, 23.446], [6.848, 3.104, 19.726], [5.364, 7.929, 18.123], [1.924, 6.966, 20.179], [8.785, 0.593, 23.874], [3.633, 5.862, 19.891], [1.621, 1.855, 20.142], [5.289, 1.949, 20.182], [6.692, 0.63, 16.739], [3.36, 1.673, 15.289], [3.539, 8.683, 21.867], [9.048, 10.035, 15.28], [8.781, 7.278, 22.355], [8.24, 10.055, 16.919], [3.831, 5.192, 13.182], [7.949, 2.871, 15.071], [1.129, 0.129, 16.048], [1.401, 6.151, 12.286], [3.662, 0.431, 13.519], [1.64, 6.192, 15.048], [4.4, 7.405, 14.803], [10.066, 4.748, 13.697], [6.592, 6.39, 17.828], [6.764, 8.35, 16.068], [0.15, 10.125, 14.153], [5.738, 8.524, 14.506], [6.506, 4.876, 15.81], [7.03, 6.225, 11.122], [7.779, 8.902, 20.116], [4.541, 10.031, 12.173], [4.91, 10.186, 14.827], [9.127, 8.264, 17.552], [2.982, 6.644, 13.753], [9.351, 0.707, 17.868], [2.793, 4.321, 18.889], [1.458, 2.07, 15.767], [10.159, 6.691, 13.443], [3.64, 2.646, 10.053]]}, "structure_after_r2SCAN": {"cell_angstrom": [10.5, 10.5, 29.0], "elements": "O O O O O Si O Si O O O O Si O Si O Si O Si O O O O Si O Si Si Si O Si O O O Si O Si Si O Si Si O O Si O O Si O Si O O O O O O O Si Si O O O O Si O O O O O O Si O O Si O Hf O O O O Hf Hf O O Hf O O Hf O O Hf O Hf O O O O O Hf O Hf O O O O O O O Hf O O O Hf Hf Hf O O Hf O Hf Hf O O O Hf Hf Hf O O O O O O Hf Hf Hf O O Hf O O O O O O Hf Ta O O O O Ti O O O O O Ti Ti O O Ti O O O Ti O O Ti Ta O", "tags": "0001011101010110011000000001011011100000001011011100110001011111101111011222212112112211212122221211222212212112211212122211112221121112111112121111111111111111111111111", "positions_angstrom": [[1.98, 3.914, 7.882], [7.871, 2.614, 8.0], [5.545, 5.747, 6.504], [7.18, 8.654, 10.355], [4.013, 0.08, 5.924], [2.489, 2.314, 11.122], [3.335, 5.263, 10.29], [1.869, 5.196, 11.005], [9.98, 6.447, 5.123], [5.415, 1.996, 13.626], [4.756, 4.007, 8.272], [7.187, 3.802, 12.722], [0.583, 4.335, 8.612], [6.663, 8.024, 12.926], [3.931, 8.806, 11.298], [0.914, 9.46, 8.862], [7.845, 2.907, 6.385], [3.328, 4.4, 15.917], [2.046, 10.455, 9.46], [8.814, 4.104, 5.864], [8.344, 1.584, 5.55], [6.611, 7.559, 8.182], [1.002, 4.284, 5.469], [5.262, 9.753, 6.54], [1.362, 9.98, 6.348], [8.335, 0.04, 6.072], [10.143, 5.045, 5.963], [9.155, 1.184, 11.786], [5.351, 8.254, 5.917], [7.06, 4.461, 11.233], [9.953, -0.084, 12.376], [2.798, 0.661, 8.176], [1.655, 3.654, 11.499], [7.508, 7.586, 11.591], [3.325, 2.089, 12.486], [9.176, 7.733, 5.761], [5.084, 4.227, 6.702], [10.095, 8.07, 7.058], [2.203, 3.553, 6.294], [0.196, 9.522, 7.413], [6.27, 3.27, 6.134], [4.989, 9.603, 8.127], [6.981, 2.318, 13.397], [9.394, 0.018, 7.327], [8.843, 1.27, 10.184], [4.321, 4.048, 9.796], [2.123, 1.965, 5.989], [0.225, 3.194, 13.435], [7.689, 1.201, 12.492], [5.618, 3.997, 10.718], [6.756, 10.362, 6.412], [8.835, 9.25, 5.143], [3.517, 7.86, 12.525], [4.801, 7.975, 10.217], [10.26, 2.956, 8.785], [2.582, 0.539, 6.577], [6.294, 7.138, 6.634], [2.778, 9.412, 10.404], [7.734, 7.048, 5.953], [9.053, 6.907, 14.758], [8.213, 3.864, 10.265], [7.283, 3.488, 15.914], [9.095, 7.356, 12.045], [10.401, 1.929, 14.501], [1.577, 1.134, 10.502], [10.331, 5.324, 7.565], [10.015, 2.521, 12.131], [0.741, 5.321, 9.867], [8.768, 2.654, 9.336], [1.776, 3.28, 14.07], [3.7, 4.014, 5.886], [5.916, 8.569, 9.217], [2.794, 0.753, 17.878], [1.512, 6.914, 22.081], [5.01, 0.231, 23.609], [-0.238, 0.544, 21.782], [5.009, 3.038, 23.547], [8.403, 4.618, 15.944], [8.513, 1.664, 22.076], [1.849, 9.479, 17.318], [8.666, 9.848, 20.043], [1.51, 0.231, 23.604], [10.018, 0.723, 19.424], [0.604, 8.34, 13.815], [5.014, 8.291, 23.555], [5.013, 6.915, 22.085], [-0.286, 5.82, 17.705], [0.615, 9.476, 18.896], [3.263, 9.58, 23.18], [0.991, 3.364, 16.669], [-0.236, 9.582, 23.178], [6.961, 3.242, 17.521], [3.262, 0.545, 21.789], [8.513, 5.479, 23.606], [5.008, 5.477, 23.608], [6.766, 8.323, 21.604], [8.241, 6.504, 16.502], [-0.238, 5.797, 21.787], [-0.028, 7.429, 18.909], [4.894, 7.07, 19.747], [1.511, 5.478, 23.602], [3.262, 5.798, 21.786], [1.508, 3.038, 23.541], [6.762, 5.799, 21.793], [3.906, 9.138, 17.143], [3.256, 3.068, 21.591], [-0.24, 4.327, 23.171], [5.124, 4.327, 19.366], [-0.238, 8.318, 21.6], [8.393, 1.943, 19.903], [4.546, 0.591, 16.587], [3.258, 4.328, 23.173], [5.011, 1.664, 22.08], [8.563, 7.098, 19.892], [3.614, 6.173, 17.661], [6.763, 9.581, 23.185], [4.54, 2.429, 17.563], [1.511, 1.663, 22.073], [4.895, 4.421, 17.209], [1.515, 8.289, 23.55], [8.511, 3.04, 23.545], [-0.243, 3.069, 21.588], [3.962, 3.417, 14.195], [3.165, 2.252, 19.196], [1.638, 5.412, 16.723], [6.451, 9.013, 18.45], [6.76, 3.072, 21.594], [6.762, 0.549, 21.795], [8.514, 8.29, 23.558], [1.4, 7.542, 17.29], [2.128, 10.46, 13.452], [6.76, 4.329, 23.178], [6.561, 2.811, 19.466], [5.158, 7.648, 17.756], [1.6, 6.667, 19.914], [8.517, 0.232, 23.606], [3.372, 5.679, 19.641], [1.351, 1.608, 19.913], [5.044, 1.629, 19.964], [6.528, 0.446, 16.657], [3.374, 1.617, 15.222], [3.271, 8.322, 21.599], [9.027, 9.932, 15.056], [8.513, 6.917, 22.086], [8.134, 9.904, 16.634], [3.861, 5.084, 13.147], [7.702, 2.33, 14.869], [1.075, 0.042, 15.846], [1.505, 6.221, 12.2], [3.81, 0.469, 13.376], [1.514, 6.141, 14.846], [4.38, 7.154, 14.931], [10.12, 4.701, 13.456], [6.32, 6.039, 17.257], [6.721, 8.24, 15.906], [0.265, 10.083, 13.993], [5.636, 8.353, 14.41], [5.745, 3.951, 15.374], [7.079, 6.068, 11.203], [7.5, 8.609, 19.84], [4.657, 10.068, 12.013], [4.831, 9.995, 14.743], [8.884, 8.247, 17.501], [3.036, 6.548, 13.706], [9.246, 0.574, 17.591], [2.568, 4.102, 18.695], [1.399, 2.049, 15.601], [10.265, 6.656, 13.381], [3.558, 2.648, 9.99]]}, "run_times": ["melt and quench of 2 cells with the learned potential PET-MAD, 64 runs (169 atoms): 2,321 to 8,262 s each on 4 vCPUs (AMD EPYC, Intel Xeon).", "r²SCAN relaxation, 128 runs (169 atoms): 108 to 1,834 s each on 16 vCPUs (AMD EPYC, Intel Xeon).", "HSE06 single point, 4 runs (169 atoms): 456 to 996 s each on 16 vCPUs (AMD EPYC, Intel Xeon)."]}